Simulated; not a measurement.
{"formula": "Ta2O5", "space_group": "Pmma", "property": "Seebeck coefficient against doping and temperature", "of": {"carriers": "electrons"}, "method": {"name": "Boltzmann equation at a constant relaxation time, on HSE06's bands with spin–orbit coupling, as our own script fitted them to its levels and r²SCAN's", "program": "The DFT code and BoltzTraP2 26.3.1", "known_error": "In our only tests with gaps over 1 eV in r²SCAN, on three oxides and TiCoSb, whose gaps reach 2.2 eV, it fell short of all 14 measured coefficients, typically by a third."}, "notes": ["BoltzTraP2 interpolated the bands from 259 k-points that symmetry leaves distinct, and misses further points near the edges by about 1 meV.", "Each mass is that of one parabolic band with as many electrons and the same conductivity or Seebeck coefficient.", "The values without an axis are for grains of all orientations side by side.", "While one sign of carrier conducts, the coefficient depends on how the relaxation time changes with energy, and not on its length. The second set of values has scattering in proportion to the density of states, which in doped crystals missed measurements by more, nearly always falling short, and sometimes had the wrong sign.", "Doping only moves the Fermi level in the static crystal's bands, which is crude at 10²¹ per cm³. Phonon drag and polarons are left out, and whether the crystal can be so doped or so heated isn't calculated.", "The remaining notes are on the crystal's structure and ground state.", "The gap in r²SCAN is typically 20 to 30% too narrow, by our tests."], "caution": "The crystal's structure or ground state is in some doubt; see the notes after the results.", "structure": {"cell": {"a": 7.337, "b": 3.841, "c": 6.178}, "sites": [["Ta", "2a", 0, 0, 0], ["Ta", "2e", 0.25, 0, 0.4677], ["O", "2b", 0, 0.5, 0], ["O", "2e", 0.25, 0, 0.1238], ["O", "2f", 0.25, 0.5, 0.4335], ["O", "4i", 0.0644, 0, 0.6871]], "relaxed_in": "r²SCAN", "starting_structure": "a calculated one from the Materials Project"}, "values": {"net_doping_per_cm3": [1e+18, 1e+19, 1e+20, 1e+21], "seebeck_coefficient_microvolt_per_K": {"300 K": [-466, -271, -106, -45], "600 K": [-562, -365, -182, -81], "900 K": [-629, -432, -244, -113]}, "seebeck_coefficient_with_scattering_by_density_of_states_microvolt_per_K": {"300 K": [-415, -223, -72, -3], "600 K": [-503, -307, -125, -14], "900 K": [-555, -357, -167, -38]}, "seebeck_coefficient_by_axis_microvolt_per_K": {"a": {"300 K": [-463, -268, -102, -23], "600 K": [-552, -355, -170, -43], "900 K": [-606, -409, -218, -70]}, "b": {"300 K": [-466, -272, -107, -50], "600 K": [-566, -369, -187, -89], "900 K": [-638, -440, -253, -120]}, "c": {"300 K": [-466, -271, -105, -13], "600 K": [-550, -353, -164, -41], "900 K": [-598, -400, -208, -71]}}, "conductivity_over_relaxation_time_1e18_per_ohm_m_s": {"300 K": [0.049, 0.49, 4.7, 35], "600 K": [0.046, 0.46, 4.5, 35], "900 K": [0.043, 0.43, 4.2, 34]}, "conductivity_over_relaxation_time_by_axis_1e18_per_ohm_m_s": {"a": {"300 K": [0.023, 0.22, 2.1, 12], "600 K": [0.021, 0.2, 1.9, 11], "900 K": [0.018, 0.18, 1.7, 10]}, "b": {"300 K": [0.11, 1.1, 10, 88], "600 K": [0.1, 1.0, 10, 87], "900 K": [0.098, 0.98, 9.6, 86]}, "c": {"300 K": [0.016, 0.16, 1.6, 5.8], "600 K": [0.015, 0.15, 1.4, 6.2], "900 K": [0.013, 0.12, 1.2, 6.1]}}, "fermi_level_above_the_conduction_band_bottom_eV": {"300 K": [-0.08, -0.01, 0.09, 0.34], "600 K": [-0.21, -0.08, 0.06, 0.32], "900 K": [-0.37, -0.19, 0.01, 0.3]}, "conductivity_mass_in_electron_masses": {"300 K": [0.58, 0.58, 0.6, 0.8], "600 K": [0.61, 0.61, 0.63, 0.81], "900 K": [0.66, 0.66, 0.68, 0.83]}, "seebeck_mass_in_electron_masses": {"300 K": [0.81, 0.81, 0.83, 1.5], "600 K": [0.85, 0.85, 0.88, 1.4], "900 K": [0.96, 0.96, 1.0, 1.4]}, "highest_power_factor_over_relaxation_time_1e10_W_per_m_K2_s": {"300 K": 7.2, "600 K": 23, "900 K": 43}, "doping_at_that_power_factor_per_cm3": {"300 K": 1e+21, "600 K": 1e+21, "900 K": 1e+21}, "seebeck_coefficient_at_that_power_factor_microvolt_per_K": {"300 K": -45, "600 K": -81, "900 K": -113}, "with_a_coefficient_of_at_least_100_microvolt_per_K": {"highest_power_factor_over_relaxation_time_1e10_W_per_m_K2_s": {"300 K": 5.4, "600 K": 18}, "doping_at_that_power_factor_per_cm3": {"300 K": 7e+19, "600 K": 5e+20}, "seebeck_coefficient_at_that_power_factor_microvolt_per_K": {"300 K": -129, "600 K": -100}}, "gap_of_these_bands_eV": 3.49}, "ground_state": {"method": "r²SCAN", "program": "dft", "energy_above_hull_meV_per_atom": 43, "magnetic_order": "none"}, "notes_on_the_results": {"notes": ["The bands are r²SCAN's, corrected by a fit to HSE06's own levels at 42 k-points. Near the edges the fit misses a point that is left out of it by about 4 meV, on average.", "The bands have a gap of 3.49 eV, against a gap of 2.49 eV in r²SCAN with spin–orbit coupling.", "Within 0.3 eV of their bottom, the conduction bands have minima at Γ (one valley).", "The highest power factor is sought among the dopings of 10¹⁷ to 10²¹ per cm³ that give the coefficient the carriers' own sign, and leave the Fermi level within 0.5 eV of the gap. At 300, 600 and 900 K it is still rising at one of those limits. At 300 and 600 K its coefficient is under 100 μV/K in size, so the carriers' own conduction of heat would leave a poor thermoelectric.", "The remaining notes are on the crystal's structure and ground state.", "The crystal lies 43 meV per atom above another structure of this formula, one built by analogy with a form of Nb₂O₅, in space group C2/c.", "Another structure of this formula, one from the Materials Project in space group C2/m, lies 29 meV per atom below the crystal."]}, "run_times": {"this_property": ["r²SCAN+SOC single point with band energies, 5 runs (14 atoms, 48 k-points): from 8 s (bands at 12 k-points) to 21 s (bands at 92 k-points) on 16 vCPUs (AMD EPYC), summing to 83 s.", "Gaussian-process model of a hybrid's correction to the bands, 3 runs: 2 s each on 4 vCPUs (AMD EPYC), summing to 6 s.", "HSE06+SOC single point with band energies, 3 runs (14 atoms, 45 k-points, light settings): from 72 s to 78 s (both of those: bands at 9 k-points) on 16 vCPUs (AMD EPYC), summing to 3.7 min.", "BoltzTraP2, band interpolation and Boltzmann transport (14 atoms, 12 bands, 259 irreducible k-points): 8 s on 4 vCPUs (AMD EPYC).", "BoltzTraP2, band interpolation and search for valleys (14 atoms, 12 bands, 259 irreducible k-points): 3 s on 4 vCPUs (AMD EPYC).", "Together these used 83 vCPU-minutes."]}}